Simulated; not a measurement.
{"formula": "AgPt2O6", "space_group": "P-31m", "property": "Bader charges", "method": {"name": "r²SCAN, with Bader's analysis of the density", "program": "our DFT code", "known_error": "In our tests on over 100 crystals, our DFT code's and VASP's mean charges of an element differed by 0.01 e in the median, and by about 0.3 e at most, in perchlorates, where our DFT code's match a calculation with all the electrons."}, "notes": ["A Bader charge is not an oxidation state: in a salt it's usually smaller, and in an alloy it also counts how the atoms share the space.", "Our own script averages the atoms' charges, and gives any maximum of the density on a bond between two like atoms of a non-metal or metalloid to those atoms.", "Electrons between the atoms, as in an electride, count as an atom's unless the density has a maximum there.", "The values leave out spin–orbit coupling.", "The remaining notes are on the crystal's structure and ground state.", "Without a U, r²SCAN can turn an insulating oxide or halide with moments into a metal.", "r²SCAN can give a metal moments that are too large, or that the real one lacks, and can choose the wrong order."], "structure": {"cell": {"a": 5.216, "c": 4.495}, "sites": [["Ag", "1a", 0, 0, 0], ["Pt", "2d", "1/3", "2/3", 0.5], ["O", "6k", 0.367, 0, 0.2613]], "relaxed_in": "r²SCAN", "starting_structure": "a calculated one from the Alexandria database"}, "values": {"mean_charges_e": {"Ag": 1.15, "Pt": 1.81, "O": -0.79}, "mean_basin_volumes_Å3": {"Ag": 14.7, "Pt": 11.9, "O": 11.2}}, "ground_state": {"method": "r²SCAN", "program": "our DFT code", "energy_above_hull_meV_per_atom": 107, "magnetic_order": "antiferromagnetic"}, "run_times": {"this_property": ["Our DFT code, r²SCAN single point with Bader charges (18 atoms, 600 k-points, spin-polarised): 25 s on 16 vCPUs (AMD EPYC)."]}}